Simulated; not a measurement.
{"formula": "K3CdB5O10", "space_group": "P2_1/c", "property": "relaxed structure and ground state", "method": {"name": "PBE+D3", "program": "dft", "in_general": "The crystal is relaxed with density functional theory in a plane-wave PAW code, using PBE+D3, with spin. That is PBE, a GGA functional, with the D3(BJ) correction for dispersion forces. DFT starts from a learned potential's guess (PET-MAD or PET-OMat) where that lies near the starting structure, and from the starting structure too where the guess goes far. A few collinear magnetic orders are tried wherever a moment survives, and the relaxation keeps the starting symmetry unless such an order lowers it. All this is at 0 K, for perfectly ordered crystals, without zero-point energy, spin–orbit coupling or a Hubbard U."}, "structure": {"cell": {"a": 7.552, "b": 19.245, "c": 8.411, "beta": 119.18}, "sites": [["K", "4e", 0.1395, 0.076, 0.1449], ["K", "4e", 0.1537, 0.0702, 0.6927], ["K", "4e", 0.2724, 0.7496, 0.0753], ["Cd", "4e", 0.3644, 0.5974, 0.3565], ["B", "4e", 0.0647, 0.1918, 0.3503], ["B", "4e", 0.3107, 0.214, -0.0085], ["B", "4e", 0.3332, 0.5757, 0.99], ["B", "4e", 0.3473, 0.5728, 0.7031], ["B", "4e", 0.4333, 0.1602, 0.5521], ["O", "4e", 0.1085, 0.2368, 0.8852], ["O", "4e", 0.1205, 0.6738, 0.2796], ["O", "4e", 0.2148, 0.1434, 0.4508], ["O", "4e", 0.2552, 0.5485, 0.0901], ["O", "4e", 0.2642, 0.549, 0.8125], ["O", "4e", 0.2889, 0.5398, 0.5432], ["O", "4e", 0.3404, 0.1449, 0.0102], ["O", "4e", 0.464, 0.2365, 0.5673], ["O", "4e", 0.4684, 0.6308, 0.0488], ["O", "4e", 0.4779, 0.6292, 0.7629]], "relaxed_in": "PBE+D3", "starting_structure": "a measured one from the Crystallography Open Database", "before_relaxation": {"space_group": "P2_1/c", "cell": {"a": 7.671, "b": 19.177, "c": 8.287, "beta": 120.98}, "sites": [["K", "4e", 0.1346, 0.0781, 0.1411], ["K", "4e", 0.1557, 0.0655, 0.7015], ["K", "4e", 0.2741, 0.7474, 0.0544], ["Cd", "4e", 0.3726, 0.5973, 0.3479], ["B", "4e", 0.0626, 0.1896, 0.3656], ["B", "4e", 0.309, 0.2165, 0.0004], ["B", "4e", 0.3367, 0.5742, 0.9767], ["B", "4e", 0.3502, 0.5694, 0.6865], ["B", "4e", 0.4313, 0.1584, 0.5632], ["O", "4e", 0.108, 0.2398, 0.8995], ["O", "4e", 0.1278, 0.6717, 0.2573], ["O", "4e", 0.213, 0.1415, 0.4584], ["O", "4e", 0.2631, 0.5475, 0.0768], ["O", "4e", 0.2666, 0.5473, 0.794], ["O", "4e", 0.2968, 0.5353, 0.5273], ["O", "4e", 0.3392, 0.1478, 0.0156], ["O", "4e", 0.4624, 0.2343, 0.5782], ["O", "4e", 0.4744, 0.6282, 0.0375], ["O", "4e", 0.4754, 0.6268, 0.7457]]}}, "values": {"volume_Å3_per_atom": 14.04, "density_g_per_cm3": 2.76, "formation_energy_eV_per_atom": -2.268, "band_gap_eV": 3.87, "least_direct_gap_eV": 3.95, "magnetic_order": "none"}, "measured": ["Measured at an unlisted temperature: a = 7.671 Å, b = 19.177 Å, c = 8.287 Å and β = 120.98° (Yu et al., Journal of Solid State Chemistry, 2011; COD 1563216). The relaxed volume is 2.1% larger. In the measured cell, the relaxed fractional coordinates put every atom within 0.23 Å of its measured place."], "notes_on_the_results": {"notes": ["Relaxed K₃CdB₅O₁₀: space group P2_1/c, 76 atoms in the primitive cell, 14.04 Å³ per atom, 2.76 g/cm³", "Neighbours: K1 has 7 O at 2.65 to 3.01 Å [1 more O at 3.60 Å]. K2 has 7 O at 2.68 to 3.36 Å [2 more O at 3.68 to 3.73 Å]. K3 has 8 O (7 at 2.63 to 3.06 and 1 at 3.53 Å) [3 more O at 3.85 to 3.90 Å]. Cd has 4 O (1 at 2.15, 2 at 2.19 and 1 at 2.21 Å) [CdO₄, with angles of 94 to 120°]. B1, B2, B3 and B4 have 3 O at 1.33 to 1.42 Å. B5 has 4 O (2 at 1.48 and 2 at 1.49 Å). O1 has 2 B at 1.41 Å (120° apart) and 2 K at 3.06 and 3.53 Å. O2 has 1 B at 1.33 Å, 1 Cd at 2.19 Å (B–O–Cd 144°) and 3 K (1 at 2.63, 1 at 2.88 and 1 at 3.00 Å). O3, O8, O9 and O10 have 2 B at 1.38 to 1.49 Å (124 to 125° apart) and 2 K at 2.68 to 3.01 Å. O4 and O7 have 1 B at 1.34 to 1.35 Å, 1 Cd at 2.15 to 2.19 Å (B–O–Cd 114 to 124°) and 2 K at 2.65 to 2.86 Å. O5 has 2 B at 1.42 Å (121° apart) and 2 K at 2.72 and 3.16 Å. O6 has 1 B at 1.35 Å, 1 Cd at 2.21 Å (B–O–Cd 114°) and 3 K (1 at 2.81, 1 at 2.91 and 1 at 3.36 Å). The shortest K–B distance is 3.04 Å, K–Cd 3.56 Å and K–K 3.73 Å.", "Formation energy: −2.268 eV per atom, from bcc K (space group Im-3m), hcp Cd (space group P6_3/mmc), α-rhombohedral B (space group R-3m) and O₂ molecules.", "Magnetism: no moments survive from a start with parallel spins.", "Band gap (PBE+D3): 3.87 eV, indirect, from a point near k = (0.29, 0, −0.42) to Γ. The least direct gap is 3.95 eV, at Γ. Here k is in the reciprocal axes of the conventional cell."]}, "run_times": {"this_calculation": ["The learned potential PET-MAD, first guess at the structure, which DFT may not use (76 atoms): 24 s on 4 vCPUs (Intel Xeon).", "PBE+D3 single point, 2 runs (76 atoms): 18 s (10 k-points, spin-polarised) and 23 s (48 k-points) on 16 vCPUs (AMD EPYC).", "PBE+D3 relaxation (76 atoms, 10 k-points, 7 steps): 29 s on 16 vCPUs (AMD EPYC).", "PBE+D3 single point with band energies, 3 runs (76 atoms, 10 k-points): from 19 s (bands at 15 k-points) to 34 s (bands at 43 k-points) on 16 vCPUs, summing to 85 s.", "s-dftd3, D3 dispersion energies at several volumes (76 atoms): 1 s on 4 vCPUs (Intel Xeon).", "Together these used 43 vCPU-minutes."]}}